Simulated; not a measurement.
{"formula": "Mg2Ga2Al", "space_group": "P4/mbm", "property": "relaxed structure and formation energy", "method": {"name": "r²SCAN", "program": "dft", "known_error": "On alloys and other crystals with few anions or none in our tests, it missed measured formation enthalpies by 0.05 eV per atom and volumes by 1.5% on average. Its competing phases and elements may have used any of our builds. Put on one zero, their energies agreed within 0.13 meV per atom in nine of ten, but about one magnetic run in fifty ended in another state."}, "notes": ["A learned potential took the relaxation's first steps, and DFT finished it. No distortion of lower symmetry was looked for, except any that an order of spins or orbitals brings, so the crystal may be unstable against one.", "The hull is built from a list of measured and predicted phases of these elements, in the same method. Most of those were relaxed by a learned potential and then loosely by DFT, which in a few left the potential's cell as it was.", "The states at the Fermi level are averaged over about 0.1 eV.", "The formation energy is relative to hcp Mg, α-Ga and fcc Al.", "Our list of phases has no other structure of this formula, so none was compared."], "values": {"formation_energy_eV_per_atom": -0.097, "energy_above_hull_meV_per_atom": 43, "cohesive_energy_eV_per_atom": 2.64, "band_gap_eV": 0.0, "states_at_fermi_level_per_eV_per_atom": 0.34, "unenhanced_sommerfeld_coefficient_mJ_per_K2_per_mol_of_atoms": 0.81, "density_g_per_cm3": 3.78, "volume_Å3_per_atom": 18.89, "magnetic_order": "none", "dimensions_of_bonding": 3, "is_polar": false, "nearest_neighbours_Å": {"Ga–Ga": 2.53, "Ga–Al": 2.62, "Mg–Ga": 2.8}, "neighbours": {"Mg": "6 Ga (2 at 2.80 and 4 at 2.94 Å), 4 Al at 3.25 Å and 5 Mg (1 at 3.26 and 4 at 3.52 Å)", "Ga": "1 Ga at 2.53 Å, 2 Al at 2.62 Å and 6 Mg (2 at 2.80 and 4 at 2.94 Å)", "Al": "4 Ga at 2.62 Å and 8 Mg at 3.25 Å [cuboctahedron]"}, "lowest_mixture_of_other_formulas": [{"formula": "MgGaAl", "space_group": "Pnma", "share_of_atoms": 0.6, "formation_energy_eV_per_atom": -0.119, "structure_is_from": "Alexandria"}, {"formula": "MgGa", "space_group": "Cmcm", "share_of_atoms": 0.4, "formation_energy_eV_per_atom": -0.173, "structure_is_by_analogy": true}], "energy_above_that_mixture_meV_per_atom": 43}, "structure": {"cell": {"a": 6.722, "c": 4.18}, "sites": [["Mg", "4g", 0.1716, 0.6716, 0], ["Ga", "4h", 0.367, 0.867, 0.5], ["Al", "2b", 0, 0, 0.5]], "relaxed_in": "r²SCAN", "before_relaxation": {"source": "a calculated one from the Alexandria database", "space_group": "P4/mbm", "cell": {"a": 6.792, "c": 4.231}, "sites": [["Mg", "4g", 0.1715, 0.6715, 0], ["Ga", "4h", 0.3657, 0.8657, 0.5], ["Al", "2b", 0, 0, 0.5]]}}, "notes_on_the_results": {"notes": ["The relaxed crystal is itself among the listed phases, one from Alexandria.", "No moments survive from a start with parallel spins."]}, "run_times": {"relaxation_and_ground_state": ["The learned potential PET-MAD, first guess at the structure, which DFT may not use (10 atoms): 16 s on 4 vCPUs (AMD EPYC).", "r²SCAN single point, 4 runs (10 atoms): from 6 s (160 k-points, light settings) to 13 s (448 k-points) on 4 vCPUs (AMD EPYC), summing to 42 s.", "r²SCAN relaxation (10 atoms, 192 k-points, 5 steps): 16 s on 4 vCPUs (AMD EPYC).", "r²SCAN relaxation (10 atoms, 448 k-points, 4 steps): 12 s on 16 vCPUs (AMD EPYC).", "r²SCAN single point with band energies (10 atoms, 224 k-points, bands at 138 k-points): 7 s on 16 vCPUs (AMD EPYC).", "Together these used 10 vCPU-minutes."]}}